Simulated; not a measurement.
{"property": "capture of carriers at a defect's level", "host": "zinc-blende GaAs", "formula": "GaAs", "space_group": "F-43m", "defect": "Be on a site of Ga next to a vacancy of Ga", "symbol": "Be_Ga–v_Ga", "level": "(0/-1)", "method": "Every value is calculated by DFT, and not measured, in our plane-wave PAW DFT code. Each is under its method's name: the screened hybrid HSE06; DD-r²SCAN, which is r²SCAN with a share of 1/ε∞ = 0.086 of unscreened exact exchange; the middle-range hybrid HISS; or plain r²SCAN, whose gap is too narrow. The cell has 216 sites, on r²SCAN's lattice, with one mean-value k-point and smooth cutoffs centred on 300 eV (HSE06 and HISS) and 360 eV (DD-r²SCAN and r²SCAN). The defect's runs and the band edges take large frozen cores for As. Each charge's start came from a search of many sites, shapes and spins in r²SCAN and HSE06, on an earlier build. HSE06 relaxed those starts. To find two states that a downhill path joins, one charge's structure is then given the other charge and relaxed. Each method relaxed both states at those spins, and followed each along the line through the minima, with closed shells kept unpolarised. Lower electronic states were searched for at both minima's structures, and not at the other points. The points take a looser SCF tolerance than the default, which moved a test's energy by under 0.2 meV. Where the carrier leaves its orbital on the defect, the difference of the two curves is extended as a straight line. Levels have Kumagai and Oba's correction (Phys. Rev. B 89, 195205), and count from that method's own band edges. The ions beyond the cell are added, as a second vibration that a point charge displaces, to the relaxation energies, Huang–Rhys factors, light, barriers and cross-sections. Cross-sections follow Alkauskas, Yan and Van de Walle (Phys. Rev. B 90, 075202), on each method's anharmonic curves. All take HSE06's electron–phonon coupling with the bands within 26 meV of the edge, uncorrected for the cell's charge, and a point charge's Sommerfeld factor at HSE06's harmonic mean mass. That analysis is by our own code. There is no spin–orbit coupling, dispersion term, vibrational entropy or narrowing of the gap by vibrations.", "lab_check": {"result": "This kind missed most of the marks that were set before it was compared with measurements. Only its levels passed. The figures are HSE06's, mostly for Si, Ge and GaN, and no gate oxide or silicon nitride was checked.", "levels": "Passed in HSE06 and DD-r²SCAN, and missed in the other two. 55 of 57 were found, and missed by 0.13 eV on average (10% of the gap), and by up to 0.67. DD-r²SCAN's missed by 0.13, HISS's by 0.18 and r²SCAN's by 0.28. Differences within a host missed by 0.14 eV, which is 90% of their mean size, though those over 0.2 eV had the right sign in 93% of pairs. The only three in oxides (Ga₂O₃ and ZnO) were all about 0.4 eV too shallow (34 to 71% of their depth). HSE06's gaps of GaN and AlN are 8% too narrow, and the other hybrids' 5 to 16% too wide. Oxides' gaps may be further off.", "relaxation_energies": "Missed. 20 were too large by 0.17 eV on average (53% of the measured mean), as an offset and not a factor, and the other hybrids' were larger still. In GaN about 0.07 eV of that comes from how the measured ones are defined. Changes within a host were good to 28%, and those over 0.1 eV had the right sign in 96% of pairs. Ten phonon energies were 37% too low, largely as they leave out the ions beyond the cell.", "light": "Missed. All 16 energies were too low, by 0.45 eV on average (17%; DD-r²SCAN's missed by 12% and HISS's by 11%) and by up to 1.3 in ZnO, though changes over 0.2 eV within a host all had the right sign. Ten widths in GaN were within 11% on average, but their order was unreliable.", "cross_sections": "Missed badly. 30 of 44 got a value. The 16 that release under three times their relaxation energy were off by a median factor of 10, and by up to 10⁵. The other 14 were off by a median factor of about 6,000, and by up to 10¹⁰ or more, nearly all too low, as were all 7 at attractive centres.", "barriers": "Missed. The cross-sections' own had a value for only 11, which missed by 0.02 eV on average, or as much as their size. Of the 16 classical barriers on the curves, 8 were under 0.1 eV, and the rest were 0.12 to 2.3 eV. So a high barrier or a small cross-section here doesn't show that the real capture is slow."}, "known_error": "A random sample, of 69 levels of 25 defects, was repeated in HSE06 in a cell about twice as large, at one k-point. In gaps over 2 eV the levels moved by 0.3% of the gap on average, the relaxation energies by 1.5% of their mean and the barriers by 5% of theirs. In narrower gaps those were 1.3%, 7% and 27%, the last mostly in a few cases. Cross-sections typically moved under twofold, but at worst by over 10⁵ (in Ge). By the later, fuller set of those repeats, about one in nine distances between the minima, and one in seven Huang–Rhys factors, moved by 10% or more. Searching 26 crossings in all coordinates changed their barriers by about 20% of their mean, and lowered 5 by over 0.1 eV. In a small cell, VASP's HSE06 repeated 172 sums of the two relaxation energies to 0.3% of their mean in the wider gaps, and to 0.5% in the narrower. In one more it ended in another electronic state, and was 55% higher. A barrier that rests on an extended curve is rough. Searching 61 defects again, with three times the random moves, found a lower state at 7 of their 183 stable charges (4%).", "definitions": "Q is the mass-weighted distance along the straight line from the higher charge's minimum (x = 0) to the lower's (x = 1). A charge's relaxation energy is its energy at the other's structure above its own minimum. Its phonon energy is from the cell's curvature along Q about that minimum, and its Huang–Rhys factor counts the phonons in its relaxation. A barrier on the curves is the least classical energy at which the two states meet, with the carrier at its band's edge. Tunnelling or a crossing off the line can make a real activation energy far lower, and a repulsive centre's field adds to it. Marcus's is (released − λ)²/4λ, for the mean relaxation energy λ, where the two are within twofold. A capture is inverted if it releases more than the final charge's relaxation energy. Light's energies are vertical ones, between the level and that band's edge. They're given where they lie in the gap and both charges keep the carrier on the defect, and don't show that it glows. A width is at half height, for a Gaussian. It takes one vibration along the line for all those in the cell, and so is narrower than they would give wherever soft and stiff ones both take part. A cross-section is for direct capture by many phonons alone, into one final structure, and is the coefficient over √(3kT/m), with the density-of-states mass. It leaves out capture through excited or hydrogen-like states, other vibrations, Auger capture and light, so a real one can be far larger. The carrier is taken to be in its band, though many oxides trap holes by themselves. A host's atom between the sites, with an empty site beside it, has sometimes just swung aside by about 1 Å, with its bonds whole. A small v is a vacancy.", "notes_with_values_in_HSE06_unless_they_name_another_method": ["Some of these results are doubtful; see the notes after them."], "band_gap_eV": {"HSE06": 1.35, "DD-r²SCAN": 1.35, "HISS": 1.72, "r²SCAN": 0.96}, "level_above_valence_band_eV": {"HSE06": 0.35, "DD-r²SCAN": 0.35, "HISS": 0.48, "r²SCAN": 0.2}, "distance_between_the_minima_u½Å": {"HSE06": 4.57, "DD-r²SCAN": 3.92, "HISS": 3.86, "r²SCAN": 3.53}, "longest_move_of_an_atom_Å": {"HSE06": 0.34, "DD-r²SCAN": 0.25, "HISS": 0.28, "r²SCAN": 0.23}, "part_of_each_relaxation_energy_from_ions_beyond_the_cell_eV": 0.01, "states": [{"charge": 0, "net_spin_μB": 0, "structure_in_HSE06": "One Be lies 0.56 Å from a 4-fold site of Ga, with 3 As at 2.20 Å. One As lies between the sites, with 3 As at 2.53 to 3.03 Å and 2 Ga at 2.79 Å. A 4-fold site of Ga is empty, 4.47 Å from the Be and 1.19 Å from the As. A 4-fold site of As is empty, 3.01 Å from the Be and 1.38 Å from the As. The two empty sites are 2.45 Å apart. Those two atoms are 3.98 Å apart.", "relaxation_is_a_rough_one_from_an_extended_curve_in": "HSE06, DD-r²SCAN and r²SCAN", "relaxation_energy_eV": {"HSE06": 0.2, "DD-r²SCAN": 0.17, "HISS": 0.26, "r²SCAN": 0.13}, "phonon_energy_meV": {"HSE06": 9, "DD-r²SCAN": 10, "HISS": 12, "r²SCAN": 9}, "Huang_Rhys_factor": {"HSE06": 22.0, "DD-r²SCAN": 17.0, "HISS": 20.0, "r²SCAN": 14.0}}, {"charge": -1, "net_spin_μB": 1, "structure_in_HSE06": "One Be lies 0.53 Å from a 4-fold site of Ga, with 3 As at 2.20 to 2.21 Å. One As lies between the sites, with 2 Ga at 2.53 to 2.62 Å and 2 As at 2.60 to 3.25 Å. A 4-fold site of Ga is empty, 4.44 Å from the Be and 1.51 Å from the As. A 4-fold site of As is empty, 2.98 Å from the Be and 1.09 Å from the As. The two empty sites are 2.45 Å apart. Those two atoms are 3.78 Å apart.", "relaxation_energy_eV": {"HSE06": 0.24, "HISS": 0.32}, "phonon_energy_meV": {"HSE06": 12, "DD-r²SCAN": 12, "HISS": 13, "r²SCAN": 11}, "Huang_Rhys_factor": {"HSE06": 20.0, "DD-r²SCAN": 17.0, "HISS": 23.0, "r²SCAN": 12.0}}], "electron_capture": {"reaction": "Be_Ga–v_Ga(0) + e⁻ → Be_Ga–v_Ga(-1)", "centre": "neutral", "energy_released_eV": {"HSE06": 1.0, "DD-r²SCAN": 1.0, "HISS": 1.24, "r²SCAN": 0.76}, "barrier_rests_on_an_extended_curve_in": "HSE06, DD-r²SCAN, HISS and r²SCAN", "barrier_on_the_curves_eV": {"HSE06": 1.14, "DD-r²SCAN": 0.67, "HISS": "0.6 to 0.7, by whether the extension is straight or follows the carrier's eigenvalue, whose 0.6 is usually the nearer", "r²SCAN": "0.6 to 0.8, by whether the extension is straight or follows the carrier's eigenvalue, whose 0.6 is usually the nearer"}, "Marcus's_barrier_eV": {"HSE06": 0.68, "DD-r²SCAN": 0.84, "HISS": 0.77, "r²SCAN": 0.71}, "emitted_light_eV": {"HSE06": 0.76, "DD-r²SCAN": 0.78, "HISS": 0.91, "r²SCAN": 0.61}, "its_width_at_0_K_eV": {"HSE06": 0.1, "HISS": 0.16}, "absorbed_light_that_frees_the_carrier_eV": {"HISS": 1.49}, "doubts_on_the_cross_section": "In HSE06 the capture releases over three times its relaxation energy, where one vibration gives far too little, and other routes usually take over.", "direct_multiphonon_cross_section_at_300_K_cm²": {"HSE06": "under 1e-24", "DD-r²SCAN": 3e-24}, "in_HSE06": {"coupling_eV_per_u½Å": 0.012, "coupling_taken_at": "Be_Ga–v_Ga(0)", "Sommerfeld_factor_at_300_K": 1.0}}, "hole_capture": {"reaction": "Be_Ga–v_Ga(-1) + h⁺ → Be_Ga–v_Ga(0)", "centre": "attractive", "energy_released_eV": {"HSE06": 0.35, "DD-r²SCAN": 0.35, "HISS": 0.48, "r²SCAN": 0.2}, "barrier_rests_on_an_extended_curve_in": "HSE06, DD-r²SCAN, HISS and r²SCAN", "barrier_on_the_curves_eV": {"HSE06": 0.04, "DD-r²SCAN": 0.07, "HISS": 0.08, "r²SCAN": 0.01}, "Marcus's_barrier_eV": {"HSE06": 0.02, "DD-r²SCAN": 0.03, "HISS": 0.03, "r²SCAN": 0.01}, "emitted_light_eV": {"HISS": 0.22}, "its_width_at_0_K_eV": {"HISS": 0.12}, "absorbed_light_that_frees_the_carrier_eV": {"HSE06": 0.59, "DD-r²SCAN": 0.56, "HISS": 0.8, "r²SCAN": 0.34}, "doubts_on_the_cross_section": "A value over 7.3e-14 cm² passes what s-wave scattering allows at 300 K, so it only shows that the capture is very fast.", "direct_multiphonon_cross_section_at_300_K_cm²": {"HSE06": 1.6e-13, "DD-r²SCAN": 5.8e-14, "r²SCAN": 2.6e-13}, "its_range_among_the_hybrids_in_decades": 0.4, "in_HSE06": {"coupling_eV_per_u½Å": 0.017, "coupling_taken_at": "Be_Ga–v_Ga(0)", "Sommerfeld_factor_at_300_K": 4.5, "coefficient_at_300_K_cm³_per_s": 2.4e-06, "cross_section_cm²": {"150 K": 1.4e-13, "450 K": 1.4e-13}, "its_activation_energy_near_300_K_eV": 0.0}}, "agreement_between_methods": {"the_level_lies": {"in the gap's lower half": "HSE06, DD-r²SCAN, HISS and r²SCAN"}, "the_lower_barrier_on_the_curves_is": {"the hole's": "HSE06 and DD-r²SCAN"}, "the_electron's_capture_is": {"inverted": "HSE06, DD-r²SCAN, HISS and r²SCAN"}, "the_hole's_capture_is": {"inverted": "HSE06, DD-r²SCAN, HISS and r²SCAN"}, "range_of_λ_among_the_hybrids_as_percent_of_its_mean": 42}, "atoms_in_HSE06": {"orbital_that_takes_the_carrier": "By Löwdin's projections at x = 0.5 and one k-point, which can make like atoms differ, it has 31% on As6 (mostly p), 12% on As1 (mostly p) and 8% on Ga1 (mostly p), and 16% on the half of the atoms that is furthest from the defect.", "bonds_and_near_distances_that_change_most_Å_from_0_to_-1": ["Ga1–As1 2.786 → 2.532", "Ga2–As1 2.788 → 2.621", "As7–As6 3.870 → 3.747", "Ga4–As6 2.481 → 2.409", "As7–As1 2.528 → 2.597", "As6–As5 3.819 → 3.763", "Ga3–As7 2.582 → 2.628", "As8–Ga5 2.454 → 2.421", "As7–As5 3.869 → 3.846"], "columns": "atom | place at x = 0, in Å from the defect's middle | move to x = 1, in Å | moments at x = 0 and 1, in μB | Bader charges likewise", "nearest_atoms": ["Be1 | 1.89 -1.89 0.84 | -0.02 0.04 0.00 | 0.00 0.00 | 1.56 1.56", "As1 | -0.77 0.77 -0.45 | 0.11 -0.24 -0.20 | 0.00 0.10 | -0.21 -0.30", "As2 | 2.93 -2.93 -0.80 | -0.01 0.02 0.00 | 0.00 0.00 | -1.14 -1.14", "As3 | 0.23 -2.92 1.86 | -0.01 0.01 0.00 | 0.00 0.00 | -1.14 -1.14", "As4 | 2.92 -0.23 1.86 | -0.03 0.04 0.02 | 0.00 0.00 | -1.14 -1.15", "Ga1 | -1.38 -1.34 -2.16 | 0.01 0.02 -0.08 | -0.10 0.00 | 0.71 0.73", "Ga2 | 1.34 1.38 -2.16 | -0.03 -0.05 -0.01 | 0.10 0.05 | 0.71 0.74", "As5 | -2.58 -0.12 1.82 | -0.03 -0.02 0.05 | 0.31 0.41 | -0.61 -0.59", "As6 | 0.12 2.58 1.82 | -0.13 -0.01 0.02 | -0.31 0.01 | -0.61 -0.69", "As7 | -2.52 2.52 -1.01 | 0.09 -0.12 0.00 | 0.00 0.00 | -0.59 -0.59", "Ga3 | -3.98 3.98 0.53 | 0.07 -0.06 0.00 | 0.00 0.00 | 0.81 0.81", "Ga4 | -1.23 4.03 3.30 | 0.10 0.03 0.04 | -0.04 0.00 | 0.79 0.78", "As8 | -2.72 -0.14 -3.80 | -0.04 -0.03 -0.07 | -0.04 0.00 | -0.81 -0.82", "Ga5 | -4.13 -1.59 -5.19 | -0.03 -0.01 -0.04 | -0.01 0.00 | 0.81 0.81"]}, "curves_in_HSE06": {"columns": "x | Q in u½Å | the cell's energy in eV above its own minimum, of Be_Ga–v_Ga(0) | of Be_Ga–v_Ga(-1). Brackets mark a point that the curve leaves out, as one charge's electrons are changing their state there or before it, and a dash one that wasn't obtained.", "points": ["-3.55 | -16.23 | 2.622 | –", "-2.66 | -12.14 | 1.291 | –", "-1.76 | -8.06 | 0.520 | (1.265)", "-0.87 | -3.98 | 0.135 | 0.616", "0.00 | 0.00 | 0.000 | 0.229", "0.25 | 1.14 | 0.011 | 0.146", "0.50 | 2.29 | 0.046 | 0.071", "0.75 | 3.43 | 0.103 | 0.019", "1.00 | 4.57 | (0.179) | 0.000", "1.68 | 7.69 | (0.485) | 0.183", "2.21 | 10.09 | – | 0.632", "2.73 | 12.50 | – | 1.425", "3.27 | 14.93 | – | 2.622"]}, "host_crystal": {"primitive_cell_Å": ["2.8340 -2.8341 0.0000", "-2.8340 0.0000 -2.8340", "2.8340 2.8341 0.0000"], "supercell_matrix": [[3, 6, 3], [3, 0, 3], [3, 0, -3]], "nearest_image_Å": 17, "means_over_directions_in_r²SCAN": {"optical_permittivity": 11.67, "static_permittivity": 13.6, "mean_longitudinal_optical_phonon_meV": 36}, "masses_of_one_band_and_valley_in_HSE06": {"electron": {"density_of_states": 0.061, "harmonic_mean": 0.061}, "hole": {"density_of_states": 0.58, "harmonic_mean": 0.13}}}, "notes_on_the_results": {"notes_with_values_in_HSE06_unless_they_name_another_method": ["The search for starts, in HSE06 or r²SCAN, met a state well under its own lowest Be_Ga–v_Ga(0), at this charge or another, in which the host had rearranged further or another defect had formed. That state wasn't taken as a start.", "In the search for starts Be_Ga–v_Ga(0) had another spin within 0.1 eV, so its spin is undecided.", "Be_Ga–v_Ga(0) has opposed moments, and may be a broken-symmetry stand-in for its true spin state.", "This Be_Ga–v_Ga(-1) lies 0.13 eV above the lowest that was found at that charge, which has a net spin of 3 μB against this one's 1. The level between the two charges' lowest states is at 0.21 eV from the valence band's edge.", "One carrier changes the net spin by only 1 μB, so no single capture joins the two charges' lowest states.", "In DD-r²SCAN, HISS and r²SCAN Be_Ga–v_Ga(-1) changes its electronic state on the way to the conduction band, probably as its remaining hole hops to the carrier's atom. Its curve is extended from before that change.", "In HISS an atom ended over 0.25 Å from its start, so the values are for another structure than HSE06's.", "In this host bonds that should be equal can come out slightly unequal. "]}, "run_times": ["HSE06 relaxation and search for lower electronic states in our DFT code, 4 runs (215 atoms): 33 to 65 s each on one H100.", "HSE06 in our DFT code: both charges' relaxations, the points of both curves, and the searches for lower electronic states (215 atoms): 331 s on one H100.", "HSE06 relaxation of the perfect supercell, and band edges in the primitive cell, in our DFT code (216 atoms): 13 s on one H200.", "HSE06 electron–phonon couplings with the band edges in our DFT code (215 atoms): 225 s on one H100.", "DD-r²SCAN in our DFT code: both charges' relaxations, the points of both curves, and the searches for lower electronic states (215 atoms): 521 s on one H100.", "DD-r²SCAN relaxation of the perfect supercell, and band edges in the primitive cell, in our DFT code (216 atoms): 17 s on one H100.", "HISS in our DFT code: both charges' relaxations, the points of both curves, and the searches for lower electronic states (215 atoms): 353 s on one H100.", "HISS relaxation of the perfect supercell, and band edges in the primitive cell, in our DFT code (216 atoms): 24 s on one H100.", "r²SCAN in our DFT code: both charges' relaxations, the points of both curves, and the searches for lower electronic states (215 atoms): 3,223 s on 32 vCPUs (AMD EPYC 9755).", "r²SCAN relaxation of the perfect supercell, and band edges in the primitive cell, in our DFT code (216 atoms): 34 s on 32 vCPUs (AMD EPYC)."]}